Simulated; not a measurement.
{"formula": "La6MgGe2Se14", "space_group": "P3", "property": "refractive index and optical absorption", "method": {"name": "r²SCAN+rVV10 by independent particles, moved to HSE06's gap, without excitons, local fields, phonons or spin–orbit coupling", "program": "dft", "known_error": "In our tests on 54 crystals with direct gaps over 1.2 eV, it missed the refractive index measured below the gap by 3% on average, while Abbe numbers were about a quarter too high, and absorption near the edge was often only half the measured."}, "notes": ["r²SCAN+rVV10 misplaces the f levels of La, so the transitions from or to them are unreliable.", "The onsets share the error of HSE06's gap. In our tests on 150 semiconductors to which it gave 1 to 4 eV, HSE06 missed the measured gap by 0.3 eV on average, and was up to about 1 eV too narrow in ionic ones.", "Coordinates of k are in the reciprocal axes of the conventional cell.", "The remaining notes are on the crystal's structure and ground state.", "The gap in r²SCAN+rVV10 is typically 20 to 30% too narrow, by our tests."], "caution": "Some of these results are doubtful; see the notes after them.", "values": {"refractive_index_at_long_wavelengths": 2.7, "electronic_permittivity": 7.31, "refractive_index_at_589_nm": 2.95, "refractive_index_at_589_nm_by_polarisation": {"across c": 2.94, "along c": 2.96}, "birefringence_at_long_wavelengths": 0.013, "birefringence_at_589_nm": 0.024, "abbe_number": null, "onset_of_direct_absorption_at_1_per_μm_eV": 2.68, "onset_above_band_gap_eV": 0.5, "onset_of_direct_absorption_at_10_per_μm_eV": 2.94, "direct_absorption_at_589_nm_per_μm": 0, "efficiency_of_an_ideal_solar_cell_0.5_μm_thick_by_direct_absorption_percent": 7.6}, "structure": {"cell": {"a": 10.759, "c": 6.089}, "sites": [["La", "3d", 0.1294, 0.3574, 0], ["La", "3d", 0.3571, 0.2267, 0.4944], ["Mg", "1a", 0, 0, 0.7634], ["Ge", "1b", "1/3", "2/3", 0.4156], ["Ge", "1c", "2/3", "1/3", 0.9076], ["Se", "1b", "1/3", "2/3", 0.7956], ["Se", "1c", "2/3", "1/3", 0.2884], ["Se", "3d", 0.0915, 0.2482, 0.524], ["Se", "3d", 0.1016, 0.5823, 0.2638], ["Se", "3d", 0.2481, 0.159, 0.0045], ["Se", "3d", 0.5199, 0.1012, 0.758]], "relaxed_in": "r²SCAN+rVV10", "starting_structure": "a guess, made by putting other elements into another crystal's structure, and relaxing or resizing it with learned potentials"}, "ground_state": {"method": "r²SCAN+rVV10", "program": "dft", "energy_above_hull_meV_per_atom": 0, "magnetic_order": "none"}, "notes_on_the_results": {"notes": ["Every transition is moved up by 0.55 eV, which makes the least direct gap 2.53 eV, as in HSE06. The band gap in HSE06 is 2.18 eV, and without phonons nothing is absorbed between the two.", "The transition across r²SCAN+rVV10's least direct gap, at a point near k = (0, 0, 0.31), is weak: its Kane energy 2|p|²/m is 0.03 eV, as a mean over polarisations (0.04 across c and 0.00 along c). The first transition at that point whose mean Kane energy is 1 eV or more lies 1.61 eV higher.", "The polarisations' onsets lie close together: their spread, from where one reaches 1 per μm to where all do, is 0.03 eV.", "Up to 10 eV, the mean ε₂, smoothed by 0.1 eV, has a peak of 11 at 5.8 eV.", "The mean index rises by 0.2746 from 656 to 486 nm, for an Abbe number of 7.1, which doesn't count, since the crystal absorbs at or near those wavelengths.", "Sunlight (AM1.5G) offers 11.0 mA/cm² above the band gap of 2.18 eV, of which a film 500 nm thick on a mirror, with no reflection at its front, absorbs 4.5 by direct transitions. With only the radiative loss of a perfect absorber with that gap, a film's efficiency would be 7.6%. With so indirect a gap a real film also absorbs with a phonon's help, as silicon does, and could be far more efficient.", "Spin–orbit coupling, which is left out, narrows the least direct gap by 0.14 eV, and may move the onsets by as much."]}, "run_times": {"this_property": ["HSE06 single point with band energies (23 atoms, 18 k-points, bands at 5 k-points): 2.4 min on 16 vCPUs (AMD EPYC).", "r²SCAN+rVV10 single point with independent-particle optics (23 atoms, 36 k-points, 346 bands, k·p interpolation between the k-points): 78 s on 16 vCPUs (AMD EPYC).", "r²SCAN+rVV10 single point with independent-particle optics (23 atoms, 36 k-points, 1 k-point for the optics, 113 empty bands): 43 s on 16 vCPUs (AMD EPYC).", "Together these used 70 vCPU-minutes."]}}